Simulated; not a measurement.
{"formula": "CuAlS2", "space_group": "I-42d", "property": "relaxed structure and ground state", "method": {"name": "optB86b-vdW", "program": "VASP 6.6.1", "in_general": "The crystal is relaxed with density functional theory in VASP, a plane-wave PAW code, using optB86b-vdW, a nonlocal van der Waals functional, with spin. DFT starts from a learned potential's guess (PET-MAD or PET-OMat) where that lies near the starting structure, and from the starting structure too where the guess goes far. A few collinear magnetic orders are tried wherever a moment survives, and the relaxation keeps the starting symmetry unless such an order lowers it. All this is at 0 K, for perfectly ordered crystals, without zero-point energy, spin–orbit coupling or a Hubbard U. VASP gives the energies, forces and stresses, and our own optimiser moves the atoms and the cell, with the stress corrected for the finite cutoff."}, "values": {"volume_Å3_per_atom": 18.48, "density_g_per_cm3": 3.47, "formation_energy_eV_per_atom": -0.878, "band_gap_eV": 1.77, "least_direct_gap_eV": 1.77, "magnetic_order": "none"}, "structure": {"cell": {"a": 5.306, "c": 10.506}, "sites": [["Cu", "4a", 0, 0, 0], ["Al", "4b", 0, 0, 0.5], ["S", "8d", 0.2557, 0.25, 0.125]], "relaxed_in": "optB86b-vdW", "starting_structure": "a measured one from the Crystallography Open Database", "before_relaxation": {"space_group": "I-42d", "cell": {"a": 5.334, "c": 10.444}, "sites": [["Cu", "4a", 0, 0, 0], ["Al", "4b", 0, 0, 0.5], ["S", "8d", 0.268, 0.25, 0.125]]}}, "measured": ["Measured at an unlisted temperature: a = 5.334 Å and c = 10.444 Å (Brandt et al., Solid State Communications, 1973; COD 9009930). The relaxed volume is 0.5% smaller. In the measured cell, the relaxed fractional coordinates put every atom within 0.07 Å of its measured place."], "notes_on_the_results": {"notes": ["Relaxed CuAlS₂: space group I-42d, 8 atoms in the primitive cell, 18.48 Å³ per atom, 3.47 g/cm³", "Neighbours: Cu has 4 S at 2.31 Å [CuS₄ tetrahedron]. Al has 4 S at 2.27 Å [AlS₄ tetrahedron]. S has 2 Al at 2.27 Å and 2 Cu at 2.31 Å. The shortest Cu–Cu distance is 3.73 Å, Cu–Al 3.73 Å and Al–Al 3.73 Å.", "Formation energy: −0.878 eV per atom, from fcc Cu (space group Fm-3m), fcc Al (space group Fm-3m) and orthorhombic S₈ (space group Fddd).", "Magnetism: no moments survive from a start with parallel spins.", "Band gap (optB86b-vdW): 1.77 eV, direct, at Γ."]}, "run_times": {"this_calculation": ["VASP, optB86b-vdW single point, 2 runs (8 atoms): 21 s (32 k-points, spin-polarised, light settings) and 42 s (147 k-points) on 16 vCPUs.", "The learned potential PET-OMat, finite-difference Hessian to precondition DFT's relaxation (8 atoms): 9 s on 4 vCPUs (AMD EPYC).", "VASP, optB86b-vdW relaxation (8 atoms, 32 k-points, 3 steps): 53 s on 16 vCPUs (AMD EPYC).", "VASP, optB86b-vdW single point with band energies (8 atoms, 75 k-points, bands at 64 k-points): 45 s on 16 vCPUs (AMD EPYC).", "Together these used 44 vCPU-minutes."]}}